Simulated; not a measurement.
{"formula": "Sm3Co11B4", "space_group": "P6/mmm", "property": "electric field gradients and quadrupole couplings", "method": {"name": "r²SCAN", "program": "our DFT code", "known_error": "In our tests on 74 crystals, none a known magnet or with a U, 83 quadrupole couplings lay typically 10% from the measured ones, but small ones can be far off, and in four salts with nearly degenerate d orbitals Fe's Mössbauer splittings were mostly 1.6 to 3 times too large."}, "notes": ["The gradients are for atoms at rest. Vzz is the tensor's principal value of largest size. A coupling is the size of eQVzz/h, for the isotope's tabulated quadrupole moment Q (Stone, IAEA, INDC(NDS)-0833, 2021). A site's number counts its element's sites in the structure's order.", "The gradients are those of the magnetic state, whose order, uneven filling of the orbitals or slight distortion can give a site a gradient or an asymmetry that the structure's symmetry forbids. Where it makes a site's atoms differ, the largest is given. An NQR line leaves out the hyperfine field of that order, which would split it.", "In our tests on five metals of lanthanides with 4f in the core, each relaxed in both codes, our DFT code's and VASP's gradients at atoms other than the lanthanide and Pt differed by up to a quarter, and small ones and their asymmetries by more.", "Any hyperfine field from the 4f moments of Sm is left out.", "The remaining notes are on the crystal's structure and ground state.", "Sm is calculated as trivalent, with its 4f electrons held in the core, so their moment and levels are left out. Its PAW file is pslibrary's, regenerated with an added f projector that was set by agreement with VASP.", "r²SCAN puts the magnetic metals Cr, Fe and Co too low in energy beside many of their compounds, so one that has been made can seem unstable, most of all where that element is among its competing phases.", "r²SCAN can give a metal moments that are too large, or that the real one lacks, and can choose the wrong order."], "caution": "Some of these results are doubtful; see the notes after them.", "structure": {"cell": {"a": 5.085, "c": 9.674}, "sites": [["Sm", "1a", 0, 0, 0], ["Sm", "2e", 0, 0, 0.3445], ["Co", "2c", "1/3", "2/3", 0], ["Co", "3g", 0.5, 0, 0.5], ["Co", "6i", 0.5, 0, 0.2006], ["B", "4h", "1/3", "2/3", 0.3519]], "relaxed_in": "r²SCAN", "starting_structure": "a calculated one from the Materials Project"}, "values": {"sites": {"Sm1": {"Vzz_1e21_V_per_m2": null}, "Sm2": {"Vzz_1e21_V_per_m2": null}, "Co1": {"Vzz_1e21_V_per_m2": -4.95, "asymmetry": 0.0, "isotope": "59Co", "quadrupole_coupling_size_MHz": 50.2, "highest_NQR_line_MHz": 10.8}, "Co2": {"Vzz_1e21_V_per_m2": -1.9, "asymmetry": 0.48, "isotope": "59Co", "quadrupole_coupling_size_MHz": 19.3, "highest_NQR_line_MHz": 4.03}, "Co3": {"Vzz_1e21_V_per_m2": null}, "B": {"Vzz_1e21_V_per_m2": -0.19, "asymmetry": 0.0, "Vzz_axis": "along c", "isotope": "11B", "quadrupole_coupling_size_MHz": 0.19, "highest_NQR_line_MHz": 0.095}}}, "ground_state": {"method": "r²SCAN", "program": "our DFT code", "energy_above_hull_meV_per_atom": 54, "magnetic_order_without_4f_moments": "ferromagnetic", "kind_of_order_is_decided_in_this_method": false}, "notes_on_the_results": {"notes": ["In 10²¹ V/m², Vzz comes out as +12.2 (asymmetry 0.00) at Sm1 and +28.1 (asymmetry 0.00) at Sm2. That isn't given as a value, since the 4f electrons are frozen as a round shell, which leaves out their own gradient.", "In 10²¹ V/m², Vzz comes out as +0.74 (asymmetry 0.85) at Co3. That isn't given as a value, since it changes much with the k-points.", "By Löwdin's projections, B's p orbital along the axis of Vzz holds 0.95 electrons, and the two across it 0.92 each on average. These counts move charge from anions to cations, so they compare only between sites with like neighbours, and to about 0.03 electron. In our tests an imbalance of under 0.2 electron followed the gradient poorly.", "At Co1 and Co2, a coarser mesh of k-points may change the gradient by up to a quarter, or by 0.04 × 10²¹ V/m² where it is small.", "Where the asymmetry is near 1, Vzz's sign and axis say little.", "The remaining notes are on the crystal's structure and ground state.", "The magnetic order is undecided, since the lowest states are too close to rank with confidence."]}, "run_times": {"this_property": ["Our DFT code, r²SCAN single point with electric field gradients, 2 runs (18 atoms, spin-polarised): 31 s (1,183 k-points) and 36 s (500 k-points) on 16 vCPUs (AMD EPYC).", "Our DFT code, r²SCAN single point (18 atoms, 600 k-points, spin-polarised): 65 s on 16 vCPUs (AMD EPYC).", "Together these used 35 vCPU-minutes."]}}